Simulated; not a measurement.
{"formula": "Ra2La2Cu2Ti2O11", "space_group": "P4/mmm", "property": "relaxed structure and formation energy", "method": {"name": "r²SCAN+U (U = 3 eV on Cu and 1.4 eV on Ti)", "program": "dft", "known_error": "On oxides, oxysalts and halides of mono- and divalent Cu in our tests, each left out of the fit of its elements' energies, it missed measured formation enthalpies by 0.02 eV per atom on average."}, "notes": ["A learned potential took the relaxation's first steps, and DFT finished it. No distortion of lower symmetry was looked for, except any that an order of spins or orbitals brings, so the crystal may be unstable against one.", "The values with spin–orbit coupling rest on a further run, with no atom moved and the spins started along c. All the others leave it out.", "The hull is built from a list of measured and predicted phases of these elements, in the same method. Most of those were relaxed by a learned potential and then loosely by DFT, which in a few left the potential's cell as it was.", "The energies of the metals with a U, and of O₂, F₂ and Cl₂, each have a shift that is fitted to measured formation enthalpies.", "A label such as La1 counts that element's sites, in the structure's order.", "The formation energy is relative to bcc Ra, double hcp La, Cu's fitted energy, Ti's fitted energy and O₂'s fitted energy.", "Our list of phases has no other structure of this formula, so none was compared.", "Nearly all the compounds of Ra from which the hull is built are copies of like elements' compounds, so a missing competing phase is likelier than usual.", "Radium has no stable isotope, so this crystal is radioactive.", "Its gap is called direct or indirect in the zone of the magnetic cell, which is twice as large as the crystal's primitive cell and folds its bands.", "In our tests on ten oxides and oxychlorides of divalent Cu, the gap in r²SCAN with a U missed measured ones by 0.4 eV on average, and was from 1.0 too narrow to 0.4 too wide.", "r²SCAN+U can choose the wrong magnetic order, or give one to a crystal that really has none."], "caution": "Some of these results are doubtful; see the notes after them.", "structure": {"cell": {"a": 3.954, "c": 16.178}, "sites": [["Ra", "2g", 0, 0, 0.2643], ["La", "1a", 0, 0, 0], ["La", "1b", 0, 0, 0.5], ["Cu", "2h", 0.5, 0.5, 0.3913], ["Ti", "2h", 0.5, 0.5, 0.1243], ["O", "1c", 0.5, 0.5, 0], ["O", "2h", 0.5, 0.5, 0.2384], ["O", "4i", 0, 0.5, 0.1123], ["O", "4i", 0, 0.5, 0.4032]], "relaxed_in": "r²SCAN+U (U = 3 eV on Cu and 1.4 eV on Ti)", "before_relaxation": {"source": "a guess, made by putting other elements into another crystal's structure, with its cell estimated from like compounds, by learned potentials and a fit to DFT's volumes", "space_group": "P4/mmm", "cell": {"a": 3.964, "c": 16.184}, "sites": [["Ra", "2g", 0, 0, 0.2695], ["La", "1a", 0, 0, 0], ["La", "1b", 0, 0, 0.5], ["Cu", "2h", 0.5, 0.5, 0.3974], ["Ti", "2h", 0.5, 0.5, 0.1229], ["O", "1c", 0.5, 0.5, 0], ["O", "2h", 0.5, 0.5, 0.2369], ["O", "4i", 0, 0.5, 0.1104], ["O", "4i", 0, 0.5, 0.4027]]}}, "values": {"formation_energy_eV_per_atom": -2.939, "energy_above_hull_meV_per_atom": 0, "band_gap_eV": 1.08, "gap_is_direct": false, "least_direct_gap_eV": 1.48, "density_g_per_cm3": 7.41, "volume_Å3_per_atom": 13.31, "magnetic_order": "antiferromagnetic", "kind_of_order_is_decided_in_this_method": true, "net_moment_μB_per_formula_unit": 0.0, "formation_energy_with_spin_orbit_eV_per_atom": -2.939, "band_gap_with_spin_orbit_eV": 1.07, "dimensions_of_bonding": 3, "is_polar": false, "nearest_neighbours_Å": {"Ti–O": 1.85, "Cu–O": 1.99, "La–O": 2.52, "Ra–O": 2.83}, "neighbours": {"Ra": "12 O (4 at 2.83, 4 at 2.99 and 4 at 3.16 Å) [RaO₁₂ cuboctahedron]", "La1": "12 O (8 at 2.69 and 4 at 2.80 Å) [LaO₁₂ cuboctahedron]", "La2": "8 O at 2.52 Å [LaO₈ cube]", "Cu": "5 O (4 at 1.99 and 1 at 2.47 Å) [CuO₅ square pyramid]", "Ti": "6 O (1 at 1.85, 4 at 1.99 and 1 at 2.01 Å) [TiO₆ octahedron, angles 84 to 96°]", "O1": "2 Ti at 2.01 Å (180° apart) and 4 La at 2.80 Å", "O2": "1 Ti at 1.85 Å, 1 Cu at 2.47 Å (Ti–O–Cu 180°) and 4 Ra at 2.83 Å", "O3": "2 Ti at 1.99 Å (169° apart), 2 La at 2.69 Å and 2 Ra at 3.16 Å", "O4": "2 Cu at 1.99 Å (169° apart), 2 La at 2.52 Å and 2 Ra at 2.99 Å"}, "shortest_distances_of_other_pairs_Å": {"La–Cu": 3.3, "La–Ti": 3.44, "Ra–Cu": 3.47, "Cu–Cu": 3.52, "Ra–Ti": 3.6, "Ra–La": 3.81, "Ra–Ra": 3.95, "La–La": 3.95, "Ti–Ti": 3.95}, "lowest_mixture_of_other_formulas": [{"formula": "La2TiO5", "space_group": "Pnma", "share_of_atoms": 0.421, "formation_energy_eV_per_atom": -3.719, "structure_is_from": "the Materials Project"}, {"formula": "Ra2TiO4", "space_group": "P2_1/c", "share_of_atoms": 0.368, "formation_energy_eV_per_atom": -3.202, "structure_is_by_analogy": true}, {"formula": "CuO", "space_group": "C2/c", "share_of_atoms": 0.21, "formation_energy_eV_per_atom": -0.813, "structure_is_from": "the Materials Project"}], "energy_above_that_mixture_meV_per_atom": -23}, "notes_on_the_results": {"notes": ["Through its 12 O, Ra shares faces with 4 Ra, 2 La, 4 Cu and 4 Ti, and corners with 4 Ra and 8 La. Through its 12 O, La1 shares faces with 2 Ra, 4 La and 8 Ti, and corners with 8 Ra and 4 La. Through its 8 O, La2 shares faces with 2 Ra, edges with 4 La and 8 Cu, and corners with 8 Ra. Through its 5 O, Cu shares faces with 4 Ra, edges with 4 La, and corners with 4 Cu (Cu–O–Cu 169°) and 1 Ti. Through its 6 O, Ti shares faces with 4 Ra and 4 La, and corners with 1 Cu and 5 Ti (Ti–O–Ti 169 to 180°).", "The relaxed crystal is itself among the listed phases, one built by analogy with a form of Ba₂La₂Cu₂Ti₂O₁₁.", "Occupations of the d shells' natural orbitals, out of 1 for each spin, with U = 3 eV on Cu and 1.4 eV on Ti: Cu, majority 1.00 × 3, 0.98, 0.97 and minority 1.00 × 3, 0.97, 0.44; Ti, 0.30, 0.28, 0.19 × 2, 0.15 in both spins.", "The electrons with a U may settle in several states, and this is the lowest that a search found in this cell."]}, "run_times": {"relaxation_and_ground_state": ["The learned potential PET-MAD, first guess at the structure, which DFT may not use (19 atoms): 17 s on 4 vCPUs (Intel Xeon).", "r²SCAN+U single point, 10 runs: from 26 s (19 atoms, 72 k-points, light settings) to 2.6 min (38 atoms, 16 k-points, spin-polarised, light settings) on 4 vCPUs (Intel Xeon), summing to 17 min.", "r²SCAN+U single point, 7 runs (spin-polarised): from 40 s (38 atoms, 64 k-points, light settings) to 4.7 min (19 atoms, 324 k-points) on 16 vCPUs, summing to 12 min.", "r²SCAN+U search for the lowest filling of the orbitals, 2 runs (spin-polarised, light settings): 62 s (38 atoms, 9 k-points) and 3.5 min (19 atoms, 16 k-points) on 4 vCPUs (Intel Xeon).", "r²SCAN+U relaxation, 3 runs (spin-polarised): from 1.7 min (19 atoms, 324 k-points, 6 steps) to 4.7 min (38 atoms, 100 k-points, 5 steps) on 16 vCPUs, summing to 9.7 min.", "r²SCAN+U single point with band energies, 3 runs (38 atoms, spin-polarised): from 55 s (16 k-points, bands at 11 k-points) to 1.8 min (100 k-points, bands at 26 k-points) on 16 vCPUs (Intel Xeon), summing to 4.0 min.", "r²SCAN+U+SOC single point with band energies (38 atoms, 16 k-points, bands at 11 k-points): 10 min on 16 vCPUs (Intel Xeon).", "Together these used 11 vCPU-hours."]}}